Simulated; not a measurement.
{"series": "A free film of polar orthorhombic (Pca2₁) HfO2 with (111) faces, with its lattice free, bare", "what_changes": "the thickness", "about": "These values are gathered from the members' own records, and the series may have further members that aren't given here. A pair of members is compared in the methods that have both. The methods disagree on it if two put it in opposite orders, each by more than any stated margin, and it's otherwise too close to tell if one is within that margin. Signs are counted likewise. A percentage is null where the mean size is within the margin. Agreement between methods doesn't show that they're right.", "quantities": [{"quantity": "the film's energy over the compound's usual crystal, in meV per cation", "methods_and_checks": ["Single points, in VASP unless another code is named, on r²SCAN+rVV10 structures that the learned potential PET-MAD searched, at 0 K with static nuclei. One-shot HSE06 is HSE06's energy and levels on r²SCAN+rVV10's orbitals, without self-consistency. r²SCAN+rVV10's bare surface energies, as means over Wulff shapes, against 17 measured on oxides, nearly all by calorimetry on powders: 28% off on average (our mark is 25%), and 7 are too large in size; the changes between them are 79% off (mark 50%), and 37 of 49 go the right way. This missed our marks. The measurements disagree too: monoclinic ZrO2 has 3.45 J/m² by its heat of solution (Radha et al., 2009), and 1.93 by that of adsorbing water (Drazin and Castro, 2015). r²SCAN+rVV10's shifts of the outer atoms, against 18 from diffraction on TiO2, Al2O3, MgO and ZnO: 64% off on average (our mark is 40%), and 12 are too large in size; 16 of 18 have the right sign. This missed our marks. A search with twice the effort, from another seed, found a lower form, by over 0.02 J/m², in 0 of 40 bare films that keep their phase. The largest gain was 0.00 J/m², or 0% of their mean surface energy. The records give the forms so found, but a film with no such start may have missed as much."], "members": [{"member": "2 layers", "note": "It has left its phase, as it was cut.", "r²SCAN+rVV10": 862.9, "r²SCAN": 745.2, "PBEsol": 681.5, "LDA": 772.7, "one-shot HSE06": 669.1, "HSE06": 668.4}, {"member": "3 layers", "note": "Its faces have over 11 μC/cm² of uncancelled charge.", "r²SCAN+rVV10": 793.9, "r²SCAN": 701.7, "PBEsol": 657.2, "LDA": 734.8, "one-shot HSE06": 644.6, "HSE06": 642.9}, {"member": "5 layers", "note": "Its faces have over 11 μC/cm² of uncancelled charge.", "r²SCAN+rVV10": 529.0, "r²SCAN": 476.8, "PBEsol": 449.7, "LDA": 494.8, "one-shot HSE06": 444.3}, {"member": "8 layers", "note": "Its faces have over 11 μC/cm² of uncancelled charge.", "r²SCAN+rVV10": 371.8, "r²SCAN": 343.3, "PBEsol": 326.2, "LDA": 352.6, "one-shot HSE06": 325.0}], "agreement": {"margin": 7.0, "all methods": {"on_each_member's_sign": {"agree": 4, "disagree": 0}, "on_each_pair's_order": {"agree": 6, "disagree": 0}}, "r²SCAN against r²SCAN+rVV10": {"on_each_member's_sign": {"agree": 4, "disagree": 0}, "on_each_pair's_order": {"agree": 6, "disagree": 0}, "mean_difference": -72.6, "mean_absolute_difference_as_percent_of_the_mean_size": 11.4, "mean_absolute_difference_in_changes_between_members_as_percent_of_their_mean_size": 17.7}, "PBEsol against r²SCAN+rVV10": {"on_each_member's_sign": {"agree": 4, "disagree": 0}, "on_each_pair's_order": {"agree": 6, "disagree": 0}, "mean_difference": -111.0, "mean_absolute_difference_as_percent_of_the_mean_size": 17.3, "mean_absolute_difference_in_changes_between_members_as_percent_of_their_mean_size": 26.7}, "LDA against r²SCAN+rVV10": {"on_each_member's_sign": {"agree": 4, "disagree": 0}, "on_each_pair's_order": {"agree": 6, "disagree": 0}, "mean_difference": -50.7, "mean_absolute_difference_as_percent_of_the_mean_size": 7.9, "mean_absolute_difference_in_changes_between_members_as_percent_of_their_mean_size": 13.7}, "one-shot HSE06 against r²SCAN+rVV10": {"on_each_member's_sign": {"agree": 4, "disagree": 0}, "on_each_pair's_order": {"agree": 6, "disagree": 0}, "mean_difference": -119.0, "mean_absolute_difference_as_percent_of_the_mean_size": 18.6, "mean_absolute_difference_in_changes_between_members_as_percent_of_their_mean_size": 29.1}, "HSE06 against r²SCAN+rVV10": {"on_each_member's_sign": {"agree": 2, "disagree": 0}, "on_each_pair's_order": {"agree": 1, "disagree": 0}, "mean_difference": -173.0, "mean_absolute_difference_as_percent_of_the_mean_size": 20.9, "mean_absolute_difference_in_changes_between_members_as_percent_of_their_mean_size": 63.0}}}, {"quantity": "the film's gap, in eV", "methods_and_checks": ["Single points, in VASP unless another code is named, on r²SCAN+rVV10 structures that the learned potential PET-MAD searched, at 0 K with static nuclei. One-shot HSE06 is HSE06's energy and levels on r²SCAN+rVV10's orbitals, without self-consistency. The crystals' ionisation energies in HSE06, one-shot or self-consistent, against 9 from photoemission on oxides and GaN: 7% off on average (our mark is 10%), and 3 are too large in size; the changes between them are 71% off (mark 50%), and 24 of 27 go the right way. This missed our marks. A search with twice the effort, from another seed, found a lower form, by over 0.02 J/m², in 0 of 40 bare films that keep their phase. The largest gain was 0.00 J/m², or 0% of their mean surface energy. The records give the forms so found, but a film with no such start may have missed as much. One-shot gaps are wider than self-consistent ones by 10% in TiO2, 32% in CeO2, and within 5% of them in our other compounds that had both."], "members": [{"member": "2 layers", "note": "It has left its phase, as it was cut.", "r²SCAN+rVV10": 4.94, "one-shot HSE06": 6.16, "HSE06": 6.06}, {"member": "3 layers", "note": "Its faces have over 11 μC/cm² of uncancelled charge.", "r²SCAN+rVV10": 3.95, "one-shot HSE06": 5.17, "HSE06": 4.97}, {"member": "5 layers", "note": "Its faces have over 11 μC/cm² of uncancelled charge.", "r²SCAN+rVV10": 2.85, "one-shot HSE06": 4.01}, {"member": "8 layers", "note": "Its faces have over 11 μC/cm² of uncancelled charge.", "r²SCAN+rVV10": 1.32, "one-shot HSE06": 2.49}], "agreement": {"margin": 0.05, "all methods": {"on_each_member's_sign": {"agree": 4, "disagree": 0}, "on_each_pair's_order": {"agree": 6, "disagree": 0}}, "one-shot HSE06 against r²SCAN+rVV10": {"on_each_member's_sign": {"agree": 4, "disagree": 0}, "on_each_pair's_order": {"agree": 6, "disagree": 0}, "mean_difference": 1.19, "mean_absolute_difference_as_percent_of_the_mean_size": 36.5, "mean_absolute_difference_in_changes_between_members_as_percent_of_their_mean_size": 1.9}, "HSE06 against r²SCAN+rVV10": {"on_each_member's_sign": {"agree": 2, "disagree": 0}, "on_each_pair's_order": {"agree": 1, "disagree": 0}, "mean_difference": 1.07, "mean_absolute_difference_as_percent_of_the_mean_size": 24.1, "mean_absolute_difference_in_changes_between_members_as_percent_of_their_mean_size": 10.1}}}, {"quantity": "the mean strain of the free lattice, in per cent", "methods_and_checks": ["Single points, in VASP unless another code is named, on r²SCAN+rVV10 structures that the learned potential PET-MAD searched, at 0 K with static nuclei. One-shot HSE06 is HSE06's energy and levels on r²SCAN+rVV10's orbitals, without self-consistency. It hasn't been checked against measurements. A search with twice the effort, from another seed, found a lower form, by over 0.02 J/m², in 0 of 40 bare films that keep their phase. The largest gain was 0.00 J/m², or 0% of their mean surface energy. The records give the forms so found, but a film with no such start may have missed as much."], "members": [{"member": "2 layers", "note": "It has left its phase, as it was cut.", "r²SCAN+rVV10": -7.6}, {"member": "3 layers", "note": "Its faces have over 11 μC/cm² of uncancelled charge.", "r²SCAN+rVV10": -2.21}, {"member": "5 layers", "note": "Its faces have over 11 μC/cm² of uncancelled charge.", "r²SCAN+rVV10": -1.13}, {"member": "8 layers", "note": "Its faces have over 11 μC/cm² of uncancelled charge.", "r²SCAN+rVV10": -0.58}]}, {"quantity": "the vacuum's level beside the polarisation's negative face, over that beside its positive one, in eV", "methods_and_checks": ["Single points, in VASP unless another code is named, on r²SCAN+rVV10 structures that the learned potential PET-MAD searched, at 0 K with static nuclei. One-shot HSE06 is HSE06's energy and levels on r²SCAN+rVV10's orbitals, without self-consistency. It hasn't been checked against measurements. A search with twice the effort, from another seed, found a lower form, by over 0.02 J/m², in 0 of 40 bare films that keep their phase. The largest gain was 0.00 J/m², or 0% of their mean surface energy. The records give the forms so found, but a film with no such start may have missed as much."], "members": [{"member": "2 layers", "note": "It has left its phase, as it was cut.", "r²SCAN+rVV10": 0.0, "r²SCAN": 0.0, "PBEsol": 0.0, "LDA": 0.0}, {"member": "3 layers", "note": "Its faces have over 11 μC/cm² of uncancelled charge.", "r²SCAN+rVV10": 1.39, "r²SCAN": 1.39, "PBEsol": 1.27, "LDA": 1.27}, {"member": "5 layers", "note": "Its faces have over 11 μC/cm² of uncancelled charge.", "r²SCAN+rVV10": 2.4, "r²SCAN": 2.4, "PBEsol": 2.18, "LDA": 2.17}, {"member": "8 layers", "note": "Its faces have over 11 μC/cm² of uncancelled charge.", "r²SCAN+rVV10": 3.83, "r²SCAN": 3.83, "PBEsol": 3.48, "LDA": 3.46}], "agreement": {"margin": 0.05, "all methods": {"on_each_member's_sign": {"agree": 3, "disagree": 0, "too_close_to_tell": 1}, "on_each_pair's_order": {"agree": 6, "disagree": 0}}, "r²SCAN against r²SCAN+rVV10": {"on_each_member's_sign": {"agree": 3, "disagree": 0, "too_close_to_tell": 1}, "on_each_pair's_order": {"agree": 6, "disagree": 0}, "mean_difference": 0.0, "mean_absolute_difference_as_percent_of_the_mean_size": 0.0, "mean_absolute_difference_in_changes_between_members_as_percent_of_their_mean_size": 0.0}, "PBEsol against r²SCAN+rVV10": {"on_each_member's_sign": {"agree": 3, "disagree": 0, "too_close_to_tell": 1}, "on_each_pair's_order": {"agree": 6, "disagree": 0}, "mean_difference": -0.172, "mean_absolute_difference_as_percent_of_the_mean_size": 9.1, "mean_absolute_difference_in_changes_between_members_as_percent_of_their_mean_size": 9.2}, "LDA against r²SCAN+rVV10": {"on_each_member's_sign": {"agree": 3, "disagree": 0, "too_close_to_tell": 1}, "on_each_pair's_order": {"agree": 6, "disagree": 0}, "mean_difference": -0.18, "mean_absolute_difference_as_percent_of_the_mean_size": 9.4, "mean_absolute_difference_in_changes_between_members_as_percent_of_their_mean_size": 9.8}}}, {"quantity": "the polar shift in the film's middle, as a percentage of the crystal's", "methods_and_checks": ["Single points, in VASP unless another code is named, on r²SCAN+rVV10 structures that the learned potential PET-MAD searched, at 0 K with static nuclei. One-shot HSE06 is HSE06's energy and levels on r²SCAN+rVV10's orbitals, without self-consistency. It hasn't been checked against measurements. A search with twice the effort, from another seed, found a lower form, by over 0.02 J/m², in 0 of 40 bare films that keep their phase. The largest gain was 0.00 J/m², or 0% of their mean surface energy. The records give the forms so found, but a film with no such start may have missed as much."], "members": [{"member": "2 layers", "note": "It has left its phase, as it was cut."}, {"member": "3 layers", "note": "Its faces have over 11 μC/cm² of uncancelled charge.", "r²SCAN+rVV10": 73.0}, {"member": "5 layers", "note": "Its faces have over 11 μC/cm² of uncancelled charge.", "r²SCAN+rVV10": 76.0}, {"member": "8 layers", "note": "Its faces have over 11 μC/cm² of uncancelled charge.", "r²SCAN+rVV10": 75.0}]}]}